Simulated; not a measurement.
{"step": "MoOCl4* → MoCl4* + O*", "covered_by": "Al*, 6 in the cell, or 5.4 a nm²", "face": "Mo(321)", "about": "Part of a network of reactions for the thermal atomic layer deposition of Mo on itself. The slab was cut from the crystal at rev-vdW-DF2's lattice (a = 3.149 Å), and is 8.2 Å thick, with its lowest 45% of atoms held. It has narrow (110) terraces, between close-packed steps. In rev-vdW-DF2's tests of this slab with Cl, CO and an adatom, a finer k-mesh than the energies' moved an energy of adsorption by up to 0.02 eV (0.9%), a wider cell (where the site was the same) by 0.010 eV (0.5%), and more held layers by 0.007 eV (0.4%), where the percentages are of those energies' mean size.", "method": "Plane-wave PAW DFT in our DFT code. rev-vdW-DF2 made the structures and vibrations, from starts that learned potentials proposed, and r²SCAN+rVV10, optB88-vdW and RPBE are single points on those structures. optB88-vdW is close kin to rev-vdW-DF2, so their agreement shows little. RPBE has no dispersion, so it binds large fragments too weakly, to the slab and to each other. A star marks what is adsorbed. Energies are electronic, with no zero-point energy unless they say so. PET-MAD ran with D3 dispersion. The slab is Mo66, with its lowest 30 atoms held, in a cell of 1.11 nm² by 25 Å, with a dipole correction. Its k-mesh is 2×2 shifted for structures and 3×3 for energies, which are extrapolated from a Gaussian smearing of 0.2 eV. Each energy had a search for lower electronic states. rev-vdW-DF2's also tested for a magnet, and the other methods have spin only where it found one. In a bond or a structure the slab's atoms are marked (s) and the layer's (l), and z is from the slab's highest atom under the layer alone. Atoms count as bonded within 1.22 times the sum of their covalent radii plus 0.1 Å, and hollows of different stacking aren't told apart. Wavenumbers are with the slab held still, so by the reduced mass the stretch of a bond to one of its atoms is too low, by up to about half where that atom is much the lighter. The layer is held still too, so the stretch of a heavy atom's bond to one of its light atoms can be several times too low. The layer serves as the surface. Its atoms stay near their places in the lowest arrangement found in which all touch the slab, and none of the slab's moves by over about 1.8 Å. Each energy is taken against that layer alone. Whatever the equation names is added to the whole layer. Whether such a layer would form, or last at a process's temperature, isn't tested here. Each reactant and product is at its lowest found, in a cell of its own with the whole layer.", "the_layer_alone_in_rev-vdW-DF2": {"copies_by_their_bonds": {"Al to 6 Mo": 6}, "contacts_of_bonding_length_between_copies": {"Al–Al": 6}}, "search": "The learned potential PET-MAD began 18 scans and 40 guesses with the bonds half made, and refined the lowest. DFT tried 3 of its lowest paths, and a lower one may exist. Moves between sites are taken to be faster than the step.", "known_errors": ["Against 15 barriers of small molecules on Ru, Rh, Ir and NiAl, derived from measurements (three are those of functionals that match molecular beams, one of them RPBE), the mean absolute error was 0.41 eV (46% of the mean size) in rev-vdW-DF2, 0.50 (55%) in r²SCAN+rVV10, 0.35 (39%) in optB88-vdW and 0.16 (18%) in RPBE. On average rev-vdW-DF2 put the 7 from the gas 0.56 eV (77%) too low, the 5 splittings on the surface 0.29 eV (31%) too low and the 3 recombinations 0.28 eV (22%) too high. In rev-vdW-DF2, 29 differences between them of over 0.2 eV (0.87 on average) were 58% off, and 86% had the right sign. So rev-vdW-DF2 missed our pass mark (0.2 eV and 25%, with differences under 50% off and 85% right in sign). RPBE met it. Trends between faces are barely tested. No measured case had a halogen, a precursor or a large ligand, or was on Mo or a silicide.", "In all 26 whole reactions that were checked against tabulated enthalpies (of metal halides, carbonyls and RuO₄), all four methods put the way from the gaseous precursor to the film too far uphill, by a mean 1.6 to 1.9 eV a molecule (47% to 57% of the mean size). Their spread doesn't show this error, and how it's shared among the steps is unknown.", "That check is of clean faces. Among spectators only two values were checked, water's binding among O on Ru and CO's barrier to burning among O on Rh (with 0.44 of a layer, against the measured 0.5), and the mean absolute error was 0.18 eV (20% of the mean size) in rev-vdW-DF2, 0.33 (37%) in r²SCAN+rVV10, 0.18 (21%) in optB88-vdW and 0.27 (30%) in RPBE. These are too few for a pass.", "A lower arrangement may exist. A fragment that is no step's reactant has seldom had such a start.", "Of 161 random states and tops on covered faces, a search twice as long from another seed found one lower by over 0.1 eV for 29 (18%), by 1.12 eV at most, and only a higher one for 25. It found one for 1 of the 2 that had none.", "In 14 random cases with no spin in the narrower cells, VASP's r²SCAN+rVV10 gave the saddles' heights over their two ends within 0.008 eV of this program's on average (1.0% of their mean size), and 0.04 eV at worst."], "outcome": "The top is a saddle that was converged on DFT's forces, with a negative curvature along its mode. DFT relaxations from its two sides gave the structures before and after it. Those could stop at 0.05 eV/Å, so either may be a shelf and no true minimum.", "top_above_the_reactants_eV": {"covered": {"rev-vdW-DF2": 0.44, "r²SCAN+rVV10": 0.49, "optB88-vdW": 0.33, "RPBE": 0.14, "range": "0.35 eV, 100% of their mean size (0.16 eV without RPBE)"}}, "top_above_the_free_molecule_eV": {"covered": {"rev-vdW-DF2": -4.75, "r²SCAN+rVV10": -5.13, "optB88-vdW": -4.86, "RPBE": -2.72, "range": "2.41 eV, 55% of their mean size (0.38 eV without RPBE)", "signs": "agree"}}, "rates": {"about": "By transition-state theory, at kT/h over the highest in free energy of the top and the two sides, with no tunnelling, diffusion or count of equivalent paths. Where two fragments meet, a constant is per site, and is to be multiplied by both coverages. The adsorbate's atoms vibrate harmonically on a rigid slab, with imaginary modes and those under 50 cm⁻¹ raised to that, which understates the entropy of what is loosely bound. They leave out the layer's own vibrations and the entropy of its arrangements. The products apart have no energy here, so no rise to them is counted.", "°C": [200, 300, 400], "forward": {"rev-vdW-DF2_zero_point_change_to_the_top_eV": -0.01, "rev-vdW-DF2_prefactor_over_the_top_at_300_°C_per_s": "2.7e+12", "log10_rate_constant_per_s": {"rev-vdW-DF2": [7.8, 8.6, 9.2], "r²SCAN+rVV10": [7.3, 8.2, 8.8], "optB88-vdW": [9.0, 9.6, 10.0], "RPBE": [11.0, 11.3, 11.4], "range": [3.7, 3.1, 2.6], "range_without_RPBE": [1.7, 1.4, 1.2]}}, "from_the_gas": {"about": "Of an ideal gas that is trapped at every collision, and then either leaves or takes this step, on 15 sites a nm².", "collisions_per_site_and_s_at_10_Pa": [5100.0, 4600.0, 4300.0], "log10_chance_per_collision": {"rev-vdW-DF2": [0.0, 0.0, 0.0], "r²SCAN+rVV10": [0.0, 0.0, 0.0], "optB88-vdW": [0.0, 0.0, 0.0], "RPBE": [0.0, 0.0, 0.0], "range": [0.0, 0.0, 0.0], "range_without_RPBE": [0.0, 0.0, 0.0]}}}, "in_rev-vdW-DF2": {"apart": {"MoOCl4*": "Mo to 3 Mo; Cl to 1 Al; Cl to 3 Mo (×2); O to 2 Al and 1 Mo", "MoCl4*": "Mo to 2 Al and 3 Mo; Cl to 1 Al (×2); Cl to 1 Mo (×2)"}, "along_the_path": {"before": {"eV_against_the_top_on_the_structures_mesh": -0.43, "parting_Mo1–O6_Å": 2.1, "bonded": "Mo to 3 Mo; Cl to 1 Al; Cl to 3 Mo (×2); O to 2 Al and 1 Mo"}, "top": {"eV_against_the_top_on_the_structures_mesh": 0.0, "parting_Mo1–O6_Å": 2.85, "bonded": "Mo to 1 Al and 3 Mo; Cl to 1 Al; Cl to 2 Mo (×2); O to 2 Al and 1 Mo"}, "after": {"eV_against_the_top_on_the_structures_mesh": -0.11, "parting_Mo1–O6_Å": 3.51, "bonded": "Mo to 1 Al and 2 Mo; Cl to 1 Al; Cl to 2 Mo (×2); O to 2 Al and 1 Mo"}}, "at_the_top": {"bonds_to_the_slab_Å": {"Mo1–Mo(s)": [2.52, 2.53, 3.4], "Mo1–Al(l)": [3.13], "Cl2–Al(l)": [2.35], "Cl4–Mo(s)": [2.53, 2.66], "Cl5–Mo(s)": [2.55, 2.73], "O6–Al(l)": [1.82, 1.85], "O6–Mo(s)": [2.23]}, "own_bonds_Å": {"Mo1–Cl2": 2.48, "Mo1–Cl3": 2.37, "Mo1–Cl4": 2.64, "Mo1–Cl5": 2.55}, "bader_charge_e": -2.95, "bader_charges_e": {"Mo1": 1.04, "Cl2": -0.7, "Cl3": -0.55, "Cl4": -0.58, "Cl5": -0.57, "O6": -1.58}, "work_function_eV": {"the_layer_alone": 4.58, "with_it": 5.42}, "wavenumbers_cm-1": "55i 49 69 73 90 96 124 143 159 170 184 240 246 262 267 327 435 476", "structure_Å": "Mo1 0.00 0.00 2.10; Cl2 1.56 1.57 3.22; Cl3 -0.79 -1.04 4.09; Cl4 1.86 -1.87 2.20; Cl5 -1.99 1.59 2.18; O6 -2.10 -1.79 1.41; Mo(s) -1.60 -1.14 -0.66; Mo(s) -0.64 1.31 0.04; Mo(s) 1.40 -0.57 0.07; Al(l) 2.15 1.97 0.98; Mo(s) 3.41 -2.43 0.11; Mo(s) -2.57 3.22 0.07; Al(l) -3.87 -1.69 0.98; Al(l) -1.77 -3.55 0.94"}}, "notes": ["The clean face's top is no saddle."], "doubts": ["Some of these results are doubtful; see the notes after them."], "notes_on_the_results": {"doubts": ["In rev-vdW-DF2 2 of 4 starts of MoOCl4* didn't stay as they were. The lowest of those became MoOCl3* + Cl*, 0.05 eV below the given state, which may be short-lived.", "On PET-MAD 69 of 112 starts of MoOCl4* broke up, so it may split as it lands. Its state is only the lowest that stayed whole.", "On PET-MAD 50 of 64 starts of MoOCl4* on the clean face broke up, so it may split as it lands. Its state is only the lowest that stayed whole.", "On PET-MAD 49 of 112 starts of MoCl4* broke up, so it may split as it lands. Its state is only the lowest that stayed whole.", "In rev-vdW-DF2 1 of 5 starts of MoCl4* on the clean face didn't stay as they were. The lowest of those became MoCl2* + 2 Cl*, 1.58 eV below the given state, which may be short-lived.", "On PET-MAD 82 of 112 starts of MoCl4* on the clean face broke up, so it may split as it lands. Its state is only the lowest that stayed whole."]}, "run_times": ["a search for a fragment's layers with the learned potential PET-MAD (90 atoms): 1,869 s on 16 vCPUs (AMD EPYC).", "anneals by molecular dynamics, and relaxations with a learned potential, and not DFT (72 atoms): 137 s on one shared H100.", "relaxations with a learned potential, and not DFT (72 atoms): 1 s on one shared H100.", "rev-vdW-DF2 relaxation of a slab in our DFT code, 2 runs (72 atoms): 75 to 82 s each on 16 vCPUs (AMD EPYC).", "rev-vdW-DF2 single point on a slab in our DFT code, with a search for lower electronic states, 3 runs (72 to 78 atoms): 49 to 697 s each on 16 vCPUs (AMD EPYC, Intel Xeon).", "a search for a fragment's poses with the learned potential PET-MAD (78 atoms): 974 s on 16 vCPUs (AMD EPYC).", "a search for a step's saddles with the learned potential PET-MAD (78 atoms): 1,768 s on 16 vCPUs (AMD EPYC).", "rev-vdW-DF2 search for a saddle and its ends in our DFT code, with the learned potential PET-MAD choosing the steps (78 atoms): 1,051 s on 16 vCPUs (Intel Xeon).", "r²SCAN+rVV10 single point on a slab in our DFT code, with a search for lower electronic states, 2 runs (72 to 78 atoms): 114 to 286 s each on 16 vCPUs (AMD EPYC, Intel Xeon).", "optB88-vdW single point on a slab in our DFT code, with a search for lower electronic states, 2 runs (72 to 78 atoms): 66 to 79 s each on 16 vCPUs (AMD EPYC).", "RPBE single point on a slab in our DFT code, with a search for lower electronic states, 2 runs (72 to 78 atoms): 54 to 79 s each on 16 vCPUs (AMD EPYC).", "rev-vdW-DF2 force constants of an adsorbate by finite differences in our DFT code (78 atoms): 802 s on 16 vCPUs (Intel Xeon)."]}